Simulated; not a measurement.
{"formula": "Nb6FeAl", "space_group": "Pm-3", "property": "electric field gradients and quadrupole couplings", "method": {"name": "r²SCAN", "program": "dft", "known_error": "In our tests on 74 crystals, none a known magnet or with a U, 83 quadrupole couplings lay typically 10% from the measured ones, but small ones can be far off, and in four salts with nearly degenerate d orbitals Fe's Mössbauer splittings were mostly 1.6 to 3 times too large."}, "notes": ["The gradients are for atoms at rest. Vzz is the tensor's principal value of largest size. A coupling is the size of eQVzz/h, for the isotope's tabulated quadrupole moment Q (Stone, IAEA, INDC(NDS)-0833, 2021).", "The gradients are those of the magnetic state, whose order, uneven filling of the orbitals or slight distortion can give a site a gradient or an asymmetry that the structure's symmetry forbids. Where it makes a site's atoms differ, the largest is given. An NQR line leaves out the hyperfine field of that order, which would split it.", "The remaining notes are on the crystal's structure and ground state.", "r²SCAN puts the magnetic metals Cr, Fe and Co too low in energy beside many of their compounds, so one that has been made can seem unstable, most of all where that element is among its competing phases.", "r²SCAN can give a metal moments that are too large, or that the real one lacks, and can choose the wrong order."], "values": {"sites": {"Nb": {"Vzz_1e21_V_per_m2": 14.1, "asymmetry": 0.32, "Vzz_axis": "along ⟨100⟩ (towards a neighbouring Nb)", "isotope": "93Nb", "quadrupole_coupling_size_MHz": 109, "highest_NQR_line_MHz": 18.0}, "Fe": {"Vzz_1e21_V_per_m2": 0.0}, "Al": {"Vzz_1e21_V_per_m2": 0.0}}}, "structure": {"cell": {"a": 5.14}, "sites": [["Nb", "6f", 0.2437, 0, 0.5], ["Fe", "1a", 0, 0, 0], ["Al", "1b", 0.5, 0.5, 0.5]], "relaxed_in": "r²SCAN", "starting_structure": "a calculated one from the Alexandria database"}, "ground_state": {"method": "r²SCAN", "program": "dft", "energy_above_hull_meV_per_atom": 27, "magnetic_order": "antiferromagnetic"}, "notes_on_the_results": {"notes": ["By Löwdin's projections, Nb's d orbitals hold 4.39 electrons, and dxy + dx²−y² − (dxz + dyz)/2 − dz² is −0.21, with z along the axis of Vzz. These counts move charge from anions to cations, so they compare only between sites with like neighbours, and to about 0.03 electron. A positive imbalance makes Vzz more positive, but uneven p orbitals, which aren't counted, often outweigh it."]}, "run_times": {"this_property": ["r²SCAN single point with electric field gradients, 2 runs (16 atoms, spin-polarised): 18 s (7×7×7 k-mesh) and 28 s (9×9×9 k-mesh) on 16 vCPUs (AMD EPYC).", "r²SCAN single point (16 atoms, 7×7×7 k-mesh, spin-polarised): 19 s on 16 vCPUs (AMD EPYC).", "Together these used 17 vCPU-minutes."]}}